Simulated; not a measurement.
{"pair": "Li–Sc", "atomic_numbers": [3, 21], "series": ["Short-range repulsion between Li and another atom", "Short-range repulsion between Sc and another atom"], "about": "The energy of two neutral atoms as they're pushed together, over that of the separate atoms in the same method. It sets how an ion scatters and slows in plasma etching, sputtering and implantation. Each value is that of the lowest electronic state found with the nuclei at rest. A real collision can be too fast to stay in that state, and can eject electrons, and in a solid the neighbours change the last few eV.", "method": "All-electron calculations in PySCF, spin-unrestricted, with scalar relativity (spin-free X2C), Gaussian nuclei, density fitting and no spin–orbit coupling. The basis is Dyall's uncontracted all-electron triple-zeta one, to which we added even-tempered diffuse functions, and d and f functions in its gaps. It has no counterpoise correction. Of the functionals, r²SCAN is the main one, and only ωB97M-V has a term for dispersion.", "search": "At each distance r²SCAN searched the spins and the numbers of filled σ, π, δ and φ orbitals, in the like double-zeta basis, with real orbitals and the symmetry C2v. It moved one electron at a time, tried the neighbouring distances' configurations and orbitals, and tried opposite spins on the two atoms. The other methods ranked up to twelve of its configurations within 2 eV of its lowest, in that basis. Its own lowest few and each of theirs were then run in the triple-zeta basis, where each method gives its lowest. They all start from r²SCAN's orbitals, so they can miss a state that it puts higher or lacks, as where Hartree–Fock would part the two spins further, or slide into another of the same symmetry. No solution's stability was tested, so one may be a saddle point, and too high. For each free atom, up to eight within 2 eV were run in every method. A d-block atom was also run from every high-spin filling of its s and d orbitals, and of their hybrids. Under about 100 eV, Hartree–Fock then made a like search of its own for the pair, and gives the lower of its two results. MP2 and CCSD(T) weren't run on that search's states.", "correlated_methods": "CCSD(T) is unrestricted MP2 in the triple-zeta basis, plus the difference between CCSD(T) and MP2 in the double-zeta one, without its highest empty orbitals. For the pair it's the lowest over the configurations that are lowest in r²SCAN, ωB97M-V or MP2. A run with an amplitude over 0.6 has broken down, and isn't counted, for the pair or for an atom. CCSD(T) also needs the same Hartree–Fock determinant in both bases. So under 100 eV it isn't given where a jump in the difference between their MP2 correlation energies suggests otherwise, as at about 0.2% of points. MP2 and CCSD(T) correlate all 24 electrons.", "formulas": "ZBL, Kr–C and Molière aren't calculations of this pair. They're the general screened Coulomb formulas that simulators of sputtering and implantation use, with the last two on Firsov's screening length, as in SDTrimSP's manual (Mutzke et al., report IPP 2019-02).", "numerical_checks": "A sample of 89 pairs was searched again, about twice as widely. Atoms with open d shells are the hardest to search, and there is one such atom in 39 of those pairs, and two in 14. Of the sample's 1845 distances, the second search was over 0.05 eV lower at 5 (at worst by 0.08 eV, for Mg–La at 2.2 Å, or 4% of its energy of 2.11 eV), and the first at 4 (at worst by 0.12 eV, for Br–Zr at 2 Å, or 7.1% of its energy of -1.67 eV). At 24 test geometries of 12 pairs, a much finer grid, exact integrals on the same density, and dropping fewer nearly dependent functions each moved r²SCAN's repulsion by at most 0.004 eV, and at most 0.7%.", "lab_check": "This sort of pair hasn't been checked against measurements, which we have only for pairs of noble gases. Pairs of noble gases missed our check against 26 curves of 14 pairs, which were fitted to the scattering of fast beams between 1954 and 1974, and mostly come from one review (Leonas, Sov. Phys. Usp. 15, 266 (1973)). At the middles of those curves, from 0.4 to 78 eV, r²SCAN's closest approach is off by a mean 5.4% (the mark was 5%, the signed mean is +3.7% and the worst 13%), CCSD(T)'s by 5.4% and the ZBL formula's by 9.7%. In its changes between pairs, of a mean 0.61 Å, r²SCAN is off by 21% (the mark was a third), with the right sign in 219 of the 222 over 0.1 Å.", "free_atoms_in_r²SCAN": {"Li": {"spin": 1, "highest_filled_level_eV": -3.26}, "Sc": {"spin": 1, "highest_filled_level_eV": -3.69}}, "energies_eV": [{"distance_Å": 0.07, "r²SCAN": 8111.1, "LDA": 8108.7, "PBE0": 8111.4, "ωB97M-V": 8113.4, "Hartree–Fock": 8116.4, "MP2": 8112.3, "CCSD(T)": 8113.0, "ZBL": 7944.5, "Kr–C": 8215.7, "Molière": 7815.6}, {"distance_Å": 0.1, "r²SCAN": 4818.3, "LDA": 4815.5, "PBE0": 4818.3, "ωB97M-V": 4819.7, "Hartree–Fock": 4823.3, "MP2": 4819.1, "CCSD(T)": 4819.7, "ZBL": 4689.2, "Kr–C": 4867.0, "Molière": 4642.5}, {"distance_Å": 0.125, "r²SCAN": 3404.1, "LDA": 3401.0, "PBE0": 3404.0, "ωB97M-V": 3405.3, "Hartree–Fock": 3409.5, "MP2": 3404.8, "CCSD(T)": 3405.5, "ZBL": 3289.3, "Kr–C": 3423.5, "Molière": 3272.4}, {"distance_Å": 0.15, "r²SCAN": 2534.2, "LDA": 2530.5, "PBE0": 2534.2, "ωB97M-V": 2535.3, "Hartree–Fock": 2539.8, "MP2": 2535.0, "CCSD(T)": 2535.6, "ZBL": 2420.8, "Kr–C": 2528.8, "Molière": 2420.7}, {"distance_Å": 0.2, "r²SCAN": 1547.2, "LDA": 1542.9, "PBE0": 1547.0, "ωB97M-V": 1548.0, "Hartree–Fock": 1553.4, "MP2": 1548.1, "CCSD(T)": 1548.7, "ZBL": 1438.4, "Kr–C": 1519.2, "Molière": 1458.5}, {"distance_Å": 0.25, "r²SCAN": 1009.6, "LDA": 1005.8, "PBE0": 1009.5, "ωB97M-V": 1010.3, "Hartree–Fock": 1015.2, "MP2": 1010.6, "CCSD(T)": 1011.1, "ZBL": 925.7, "Kr–C": 992.8, "Molière": 958.9}, {"distance_Å": 0.3, "r²SCAN": 681.8, "LDA": 678.5, "PBE0": 681.7, "ωB97M-V": 682.3, "Hartree–Fock": 686.5, "MP2": 682.5, "CCSD(T)": 682.9, "ZBL": 628.1, "Kr–C": 685.4, "Molière": 669.5}, {"distance_Å": 0.35, "r²SCAN": 473.5, "LDA": 470.6, "PBE0": 473.5, "ωB97M-V": 473.9, "Hartree–Fock": 477.7, "MP2": 474.0, "CCSD(T)": 474.3, "ZBL": 442.8, "Kr–C": 491.7, "Molière": 488.5}, {"distance_Å": 0.4, "r²SCAN": 338.3, "LDA": 335.6, "PBE0": 338.3, "ωB97M-V": 338.6, "Hartree–Fock": 342.1, "MP2": 338.7, "CCSD(T)": 339.0, "ZBL": 321.5, "Kr–C": 363.0, "Molière": 368.5}, {"distance_Å": 0.45, "r²SCAN": 248.8, "LDA": 246.2, "PBE0": 248.8, "ωB97M-V": 249.2, "Hartree–Fock": 252.4, "MP2": 249.3, "CCSD(T)": 249.6, "ZBL": 239.2, "Kr–C": 274.0, "Molière": 285.3}, {"distance_Å": 0.5, "r²SCAN": 188.5, "LDA": 185.9, "PBE0": 188.4, "ωB97M-V": 188.8, "Hartree–Fock": 191.5, "MP2": 188.9, "CCSD(T)": 189.2, "ZBL": 181.5, "Kr–C": 210.6, "Molière": 225.3}, {"distance_Å": 0.6, "r²SCAN": 116.1, "LDA": 113.8, "PBE0": 115.9, "ωB97M-V": 116.2, "Hartree–Fock": 118.8, "MP2": 116.5, "CCSD(T)": 116.5, "ZBL": 109.6, "Kr–C": 129.8, "Molière": 146.8}, {"distance_Å": 0.7, "r²SCAN": 75.64, "LDA": 73.56, "PBE0": 75.58, "ωB97M-V": 75.91, "Hartree–Fock": 78.6, "MP2": 76.31, "CCSD(T)": 76.37, "ZBL": 69.59, "Kr–C": 83.69, "Molière": 99.64}, {"distance_Å": 0.8, "r²SCAN": 49.88, "LDA": 48.0, "PBE0": 49.86, "ωB97M-V": 50.16, "Hartree–Fock": 52.77, "MP2": 50.62, "CCSD(T)": 50.68, "ZBL": 45.88, "Kr–C": 55.87, "Molière": 69.53}, {"distance_Å": 0.9, "r²SCAN": 32.55, "LDA": 30.91, "PBE0": 32.56, "ωB97M-V": 32.82, "Hartree–Fock": 35.16, "MP2": 33.29, "CCSD(T)": 33.29, "ZBL": 31.14, "Kr–C": 38.36, "Molière": 49.47}, {"distance_Å": 1.0, "r²SCAN": 21.06, "LDA": 19.65, "PBE0": 21.11, "ωB97M-V": 21.33, "Hartree–Fock": 23.37, "MP2": 21.83, "CCSD(T)": 21.75, "ZBL": 21.64, "Kr–C": 26.95, "Molière": 35.7}, {"distance_Å": 1.1, "r²SCAN": 13.64, "LDA": 12.42, "PBE0": 13.73, "ωB97M-V": 13.92, "Hartree–Fock": 15.7, "MP2": 14.46, "CCSD(T)": 14.3, "ZBL": 15.32, "Kr–C": 19.3, "Molière": 26.05}, {"distance_Å": 1.2, "r²SCAN": 8.925, "LDA": 7.877, "PBE0": 9.062, "ωB97M-V": 9.235, "Hartree–Fock": 10.81, "MP2": 9.796, "CCSD(T)": 9.582, "ZBL": 11.02, "Kr–C": 14.04, "Molière": 19.18}, {"distance_Å": 1.3, "r²SCAN": 5.958, "LDA": 5.055, "PBE0": 6.13, "ωB97M-V": 6.286, "Hartree–Fock": 7.702, "MP2": 6.848, "CCSD(T)": 6.603, "ZBL": 8.04, "Kr–C": 10.34, "Molière": 14.22}, {"distance_Å": 1.4, "r²SCAN": 4.071, "LDA": 3.301, "PBE0": 4.271, "ωB97M-V": 4.417, "Hartree–Fock": 5.708, "MP2": 4.965, "CCSD(T)": 4.702, "ZBL": 5.937, "Kr–C": 7.705, "Molière": 10.61}, {"distance_Å": 1.5, "r²SCAN": 2.834, "LDA": 2.186, "PBE0": 3.058, "ωB97M-V": 3.202, "Hartree–Fock": 4.392, "MP2": 3.726, "CCSD(T)": 3.456, "ZBL": 4.432, "Kr–C": 5.791, "Molière": 7.954}, {"distance_Å": 1.6, "r²SCAN": 1.976, "LDA": 1.435, "PBE0": 2.219, "ωB97M-V": 2.37, "Hartree–Fock": 3.481, "MP2": 2.873, "CCSD(T)": 2.598, "ZBL": 3.342, "Kr–C": 4.385, "Molière": 5.992}, {"distance_Å": 1.8, "r²SCAN": 0.835, "LDA": 0.433, "PBE0": 1.109, "ωB97M-V": 1.293, "Hartree–Fock": 2.293, "MP2": 1.767, "CCSD(T)": 1.485, "ZBL": 1.954, "Kr–C": 2.56, "Molière": 3.438}, {"distance_Å": 2.0, "r²SCAN": 0.117, "LDA": -0.232, "PBE0": 0.401, "ωB97M-V": 0.621, "Hartree–Fock": 1.517, "MP2": 1.082, "CCSD(T)": 0.789, "ZBL": 1.18, "Kr–C": 1.523, "Molière": 1.998}, {"distance_Å": 2.2, "r²SCAN": -0.313, "LDA": -0.633, "PBE0": -0.026, "ωB97M-V": 0.217, "Hartree–Fock": 0.981, "MP2": 0.672, "CCSD(T)": 0.366, "ZBL": 0.734, "Kr–C": 0.918, "Molière": 1.173}, {"distance_Å": 2.4, "r²SCAN": -0.527, "LDA": -0.827, "PBE0": -0.239, "ωB97M-V": 0.016, "Hartree–Fock": 0.644, "MP2": 0.47, "CCSD(T)": 0.153, "ZBL": 0.468, "Kr–C": 0.559, "Molière": 0.694}], "closest_approach": {"about": "The turning point of a head-on collision with that energy in the centre-of-mass frame, by interpolating each method's energies.", "values": [{"energy_eV": 1, "distance_Å": {"r²SCAN": 1.764, "LDA": 1.675, "PBE0": 1.825, "ωB97M-V": 1.876, "Hartree–Fock": 2.191, "MP2": 2.032, "CCSD(T)": 1.929, "ZBL": 2.068, "Kr–C": 2.166, "Molière": 2.26}, "formulas'_errors_in_%_of_r²SCAN's_distance": {"ZBL": 17.2, "Kr–C": 22.7, "Molière": 28.1}, "of_the_methods_but_Hartree–Fock": {"spread_in_%_of_r²SCAN's_distance": 20.2, "against_ZBL": "all stop the atoms closer together"}}, {"energy_eV": 3, "distance_Å": {"r²SCAN": 1.484, "LDA": 1.423, "PBE0": 1.506, "ωB97M-V": 1.521, "Hartree–Fock": 1.669, "MP2": 1.583, "CCSD(T)": 1.549, "ZBL": 1.639, "Kr–C": 1.74, "Molière": 1.85}, "formulas'_errors_in_%_of_r²SCAN's_distance": {"ZBL": 10.4, "Kr–C": 17.3, "Molière": 24.6}, "of_the_methods_but_Hartree–Fock": {"spread_in_%_of_r²SCAN's_distance": 10.8, "against_ZBL": "all stop the atoms closer together"}}, {"energy_eV": 10, "distance_Å": {"r²SCAN": 1.173, "LDA": 1.147, "PBE0": 1.176, "ωB97M-V": 1.18, "Hartree–Fock": 1.222, "MP2": 1.194, "CCSD(T)": 1.189, "ZBL": 1.23, "Kr–C": 1.311, "Molière": 1.42}, "formulas'_errors_in_%_of_r²SCAN's_distance": {"ZBL": 4.9, "Kr–C": 11.8, "Molière": 21.1}, "of_the_methods_but_Hartree–Fock": {"spread_in_%_of_r²SCAN's_distance": 4.0, "against_ZBL": "all stop the atoms closer together"}}, {"energy_eV": 30, "distance_Å": {"r²SCAN": 0.919, "LDA": 0.907, "PBE0": 0.919, "ωB97M-V": 0.921, "Hartree–Fock": 0.939, "MP2": 0.925, "CCSD(T)": 0.925, "ZBL": 0.91, "Kr–C": 0.969, "Molière": 1.055}, "formulas'_errors_in_%_of_r²SCAN's_distance": {"ZBL": -1.0, "Kr–C": 5.5, "Molière": 14.8}, "of_the_methods_but_Hartree–Fock": {"spread_in_%_of_r²SCAN's_distance": 2.0, "against_ZBL": "they disagree on the sign"}}, {"energy_eV": 100, "distance_Å": {"r²SCAN": 0.634, "LDA": 0.629, "PBE0": 0.634, "ωB97M-V": 0.634, "Hartree–Fock": 0.641, "MP2": 0.635, "CCSD(T)": 0.635, "ZBL": 0.619, "Kr–C": 0.658, "Molière": 0.699}, "formulas'_errors_in_%_of_r²SCAN's_distance": {"ZBL": -2.3, "Kr–C": 3.9, "Molière": 10.3}, "of_the_methods_but_Hartree–Fock": {"spread_in_%_of_r²SCAN's_distance": 1.0, "against_ZBL": "all stop the atoms farther apart"}}, {"energy_eV": 300, "distance_Å": {"r²SCAN": 0.419, "LDA": 0.4176, "PBE0": 0.419, "ωB97M-V": 0.4192, "Hartree–Fock": 0.421, "MP2": 0.4192, "CCSD(T)": 0.4194, "ZBL": 0.4114, "Kr–C": 0.4335, "Molière": 0.4398}, "formulas'_errors_in_%_of_r²SCAN's_distance": {"ZBL": -1.8, "Kr–C": 3.5, "Molière": 5.0}, "of_the_methods_but_Hartree–Fock": {"spread_in_%_of_r²SCAN's_distance": 0.4, "against_ZBL": "all stop the atoms farther apart"}}, {"energy_eV": 1000, "distance_Å": {"r²SCAN": 0.2512, "LDA": 0.2507, "PBE0": 0.2512, "ωB97M-V": 0.2513, "Hartree–Fock": 0.2519, "MP2": 0.2513, "CCSD(T)": 0.2514, "ZBL": 0.2407, "Kr–C": 0.2491, "Molière": 0.2446}, "formulas'_errors_in_%_of_r²SCAN's_distance": {"ZBL": -4.2, "Kr–C": -0.8, "Molière": -2.6}, "of_the_methods_but_Hartree–Fock": {"spread_in_%_of_r²SCAN's_distance": 0.3, "against_ZBL": "all stop the atoms farther apart"}}, {"energy_eV": 3000, "distance_Å": {"r²SCAN": 0.1353, "LDA": 0.1352, "PBE0": 0.1353, "ωB97M-V": 0.1353, "Hartree–Fock": 0.1354, "MP2": 0.1353, "CCSD(T)": 0.1353, "ZBL": 0.1322, "Kr–C": 0.1355, "Molière": 0.1319}, "formulas'_errors_in_%_of_r²SCAN's_distance": {"ZBL": -2.3, "Kr–C": 0.1, "Molière": -2.5}, "of_the_methods_but_Hartree–Fock": {"spread_in_%_of_r²SCAN's_distance": 0.1, "against_ZBL": "all stop the atoms farther apart"}}]}, "momentum_transfer_cross_section": {"about": "The classical scattering integral of 1 − cos θ over the impact area, at that energy in the centre-of-mass frame, by our own quadrature. A calculated curve counts only where it's positive, so the pair's attraction is left out. The nuclear stopping is the energy that the moving atom loses to one at rest, integrated over the impact area, and so is that area times half its loss in a head-on collision. It's for the elements' mean masses, and leaves out electronic stopping.", "values": [{"energy_eV": 100, "area_Å²": {"r²SCAN": 1.66, "LDA": 1.62, "PBE0": 1.65, "ωB97M-V": 1.66, "MP2": 1.66, "CCSD(T)": 1.66, "ZBL": 1.56, "Kr–C": 1.77, "Molière": 2.06}, "formulas'_errors_in_%_of_r²SCAN's_area": {"ZBL": -5.4, "Kr–C": 7.1, "Molière": 24.4}, "nuclear_stopping": {"Li on Sc": {"energy_in_the_laboratory_eV": 115, "eV_Å²": {"r²SCAN": 44.3, "ZBL": 41.9}}, "Sc on Li": {"energy_in_the_laboratory_eV": 748, "eV_Å²": {"r²SCAN": 287.0, "ZBL": 271.0}}}}, {"energy_eV": 300, "area_Å²": {"r²SCAN": 0.759, "LDA": 0.751, "PBE0": 0.758, "ωB97M-V": 0.759, "MP2": 0.759, "CCSD(T)": 0.76, "ZBL": 0.729, "Kr–C": 0.818, "Molière": 0.884}, "formulas'_errors_in_%_of_r²SCAN's_area": {"ZBL": -4.0, "Kr–C": 7.8, "Molière": 16.5}, "nuclear_stopping": {"Li on Sc": {"energy_in_the_laboratory_eV": 346, "eV_Å²": {"r²SCAN": 60.9, "ZBL": 58.5}}, "Sc on Li": {"energy_in_the_laboratory_eV": 2243, "eV_Å²": {"r²SCAN": 394.0, "ZBL": 379.0}}}}, {"energy_eV": 1000, "area_Å²": {"r²SCAN": 0.292, "LDA": 0.291, "PBE0": 0.292, "ωB97M-V": 0.292, "MP2": 0.292, "CCSD(T)": 0.292, "ZBL": 0.273, "Kr–C": 0.298, "Molière": 0.296}, "formulas'_errors_in_%_of_r²SCAN's_area": {"ZBL": -6.4, "Kr–C": 2.1, "Molière": 1.5}, "nuclear_stopping": {"Li on Sc": {"energy_in_the_laboratory_eV": 1154, "eV_Å²": {"r²SCAN": 78.0, "ZBL": 73.0}}, "Sc on Li": {"energy_in_the_laboratory_eV": 7478, "eV_Å²": {"r²SCAN": 506.0, "ZBL": 473.0}}}}, {"energy_eV": 3000, "area_Å²": {"r²SCAN": 0.0998, "LDA": 0.0996, "PBE0": 0.0998, "ωB97M-V": 0.0999, "MP2": 0.0999, "CCSD(T)": 0.0999, "ZBL": 0.0932, "Kr–C": 0.0991, "Molière": 0.0951}, "formulas'_errors_in_%_of_r²SCAN's_area": {"ZBL": -6.6, "Kr–C": -0.8, "Molière": -4.8}, "nuclear_stopping": {"Li on Sc": {"energy_in_the_laboratory_eV": 3463, "eV_Å²": {"r²SCAN": 80.1, "ZBL": 74.8}}, "Sc on Li": {"energy_in_the_laboratory_eV": 22433, "eV_Å²": {"r²SCAN": 519.0, "ZBL": 484.0}}}}]}, "electronic_states": {"about": "In r²SCAN. The screening is the energy as a share of the bare nuclei's repulsion. The spin is the excess of electrons with one spin over those with the other, or 2S. Where S² is well over S(S + 1), the determinant mixes several spin states, and its spin needn't be the true ground state's. Other methods' spins are given where their lowest configuration's differs. A dipole is positive if the second atom's end is. The next configuration's energy is over the lowest's, and is given only where one that was run lies within 1 eV. It has to differ in its numbers of σ, π, δ or φ electrons, or of doubly filled orbitals.", "values": [{"distance_Å": 0.07, "screening": 0.626, "electrons": "12 σ, 10 π, 2 δ", "spin": 6, "S²": 12.0, "highest_filled_level_eV": -3.66, "dipole_D": 1.55, "starts_tried": 18}, {"distance_Å": 0.1, "screening": 0.531, "electrons": "13 σ, 10 π, 1 δ", "spin": 4, "S²": 6.0, "highest_filled_level_eV": -3.83, "dipole_D": 1.47, "spin_in_other_methods": {"Hartree–Fock": 6}, "next_configuration_eV": 0.38, "starts_tried": 20}, {"distance_Å": 0.125, "screening": 0.469, "electrons": "13 σ, 10 π, 1 δ", "spin": 4, "S²": 6.0, "highest_filled_level_eV": -3.3, "dipole_D": 1.42, "starts_tried": 19}, {"distance_Å": 0.15, "screening": 0.419, "electrons": "13 σ, 10 π, 1 δ", "spin": 4, "S²": 6.0, "highest_filled_level_eV": -2.8, "dipole_D": 1.35, "spin_in_other_methods": {"LDA": 2, "ωB97M-V": 2, "MP2": 2, "CCSD(T)": 2}, "next_configuration_eV": 0.52, "starts_tried": 16}, {"distance_Å": 0.2, "screening": 0.341, "electrons": "13 σ, 11 π", "spin": 2, "S²": 2.0, "highest_filled_level_eV": -2.96, "dipole_D": 0.66, "next_configuration_eV": 0.59, "starts_tried": 20}, {"distance_Å": 0.25, "screening": 0.278, "electrons": "13 σ, 11 π", "spin": 2, "S²": 2.0, "highest_filled_level_eV": -3.33, "dipole_D": 0.54, "starts_tried": 19}, {"distance_Å": 0.3, "screening": 0.225, "electrons": "13 σ, 11 π", "spin": 2, "S²": 2.0, "highest_filled_level_eV": -3.55, "dipole_D": 0.48, "starts_tried": 18}, {"distance_Å": 0.35, "screening": 0.183, "electrons": "13 σ, 11 π", "spin": 2, "S²": 2.0, "highest_filled_level_eV": -3.56, "dipole_D": 0.47, "starts_tried": 17}, {"distance_Å": 0.4, "screening": 0.149, "electrons": "13 σ, 11 π", "spin": 2, "S²": 2.0, "highest_filled_level_eV": -3.4, "dipole_D": 0.49, "starts_tried": 19}, {"distance_Å": 0.45, "screening": 0.123, "electrons": "13 σ, 11 π", "spin": 2, "S²": 2.01, "highest_filled_level_eV": -3.1, "dipole_D": 0.5, "next_configuration_eV": 0.96, "starts_tried": 19}, {"distance_Å": 0.5, "screening": 0.104, "electrons": "13 σ, 11 π", "spin": 2, "S²": 2.01, "highest_filled_level_eV": -2.73, "dipole_D": 0.49, "next_configuration_eV": 0.41, "starts_tried": 21}, {"distance_Å": 0.6, "screening": 0.0768, "electrons": "14 σ, 10 π", "spin": 2, "S²": 2.01, "highest_filled_level_eV": -4.19, "dipole_D": 3.09, "next_configuration_eV": 0.72, "starts_tried": 16}, {"distance_Å": 0.7, "screening": 0.0584, "electrons": "14 σ, 10 π", "spin": 2, "S²": 2.01, "highest_filled_level_eV": -4.24, "dipole_D": 3.49, "starts_tried": 15}, {"distance_Å": 0.8, "screening": 0.044, "electrons": "14 σ, 10 π", "spin": 2, "S²": 2.01, "highest_filled_level_eV": -4.12, "dipole_D": 3.57, "starts_tried": 15}, {"distance_Å": 0.9, "screening": 0.0323, "electrons": "14 σ, 10 π", "spin": 2, "S²": 2.02, "highest_filled_level_eV": -3.98, "dipole_D": 3.4, "starts_tried": 15}, {"distance_Å": 1.0, "screening": 0.0232, "electrons": "14 σ, 10 π", "spin": 2, "S²": 2.03, "highest_filled_level_eV": -3.89, "dipole_D": 3.04, "starts_tried": 15}, {"distance_Å": 1.1, "screening": 0.0165, "electrons": "14 σ, 10 π", "spin": 2, "S²": 2.04, "highest_filled_level_eV": -3.84, "dipole_D": 2.58, "starts_tried": 16}, {"distance_Å": 1.2, "screening": 0.0118, "electrons": "14 σ, 10 π", "spin": 2, "S²": 2.07, "highest_filled_level_eV": -3.82, "dipole_D": 2.0, "next_configuration_eV": 0.93, "starts_tried": 16}, {"distance_Å": 1.3, "screening": 0.00854, "electrons": "14 σ, 10 π", "spin": 2, "S²": 2.08, "highest_filled_level_eV": -3.8, "dipole_D": 1.41, "next_configuration_eV": 0.8, "starts_tried": 16}, {"distance_Å": 1.4, "screening": 0.00628, "electrons": "14 σ, 10 π", "spin": 2, "S²": 2.1, "highest_filled_level_eV": -3.79, "dipole_D": 0.83, "next_configuration_eV": 0.71, "starts_tried": 16}, {"distance_Å": 1.5, "screening": 0.00469, "electrons": "14 σ, 10 π", "spin": 2, "S²": 2.12, "highest_filled_level_eV": -3.78, "dipole_D": 0.27, "next_configuration_eV": 0.65, "starts_tried": 16}, {"distance_Å": 1.6, "screening": 0.00349, "electrons": "14 σ, 10 π", "spin": 2, "S²": 2.14, "highest_filled_level_eV": -3.75, "dipole_D": -0.23, "next_configuration_eV": 0.63, "starts_tried": 17}, {"distance_Å": 1.8, "screening": 0.00166, "electrons": "14 σ, 10 π", "spin": 2, "S²": 2.19, "highest_filled_level_eV": -3.7, "dipole_D": -0.95, "next_configuration_eV": 0.7, "starts_tried": 16}, {"distance_Å": 2.0, "screening": 0.000257, "electrons": "14 σ, 10 π", "spin": 2, "S²": 2.23, "highest_filled_level_eV": -3.66, "dipole_D": -1.31, "next_configuration_eV": 0.61, "starts_tried": 18}, {"distance_Å": 2.2, "screening": -0.000758, "electrons": "14 σ, 10 π", "spin": 2, "S²": 2.26, "highest_filled_level_eV": -3.35, "dipole_D": -1.53, "next_configuration_eV": 0.41, "starts_tried": 19}, {"distance_Å": 2.4, "screening": -0.00139, "electrons": "14 σ, 10 π", "spin": 2, "S²": 2.27, "highest_filled_level_eV": -3.06, "dipole_D": -1.74, "next_configuration_eV": 0.24, "starts_tried": 18}]}, "convergence_with_the_basis": [{"distance_Å": 0.125, "r²SCAN_eV": {"double_zeta": 3408.3, "triple_zeta": 3404.1, "quadruple_zeta": 3403.0}, "triple_over_quadruple_in_%": 0.0}, {"distance_Å": 0.4, "r²SCAN_eV": {"double_zeta": 339.6, "triple_zeta": 338.3, "quadruple_zeta": 338.1}, "triple_over_quadruple_in_%": 0.0}, {"distance_Å": 0.9, "r²SCAN_eV": {"double_zeta": 33.04, "triple_zeta": 32.55, "quadruple_zeta": 32.53}, "triple_over_quadruple_in_%": 0.1}, {"distance_Å": 1.5, "r²SCAN_eV": {"double_zeta": 2.899, "triple_zeta": 2.834, "quadruple_zeta": 2.83}, "triple_over_quadruple_in_%": 0.2}], "against_VASP": {"about": "How close VASP's PAW files can come. These are other runs than those above: r²SCAN without spin and with Fermi smearing of 0.3 eV, for the pair and its atoms, so that both codes treat spin and occupations alike. The values are free energies. VASP had its PBE-made files, a cubic box of 11 Å and the stated cutoff. Its error is against PySCF with all electrons, and includes those of its frozen cores, its overlapping spheres, its cutoff and its box, and that of PySCF's basis. The box's reached 3.5% in tests with Cs, at 3 eV. VASP's error is given as a percentage only where the all-electron repulsion is over 3 eV. A null is a run that didn't converge or finish, as VASP's may not where its spheres overlap far.", "values": [{"distance_Å": 0.45, "all_electrons_eV": 249.2, "VASP_eV": {"Li and Sc at 400 eV": 41.75, "Li_sv and Sc_sv at 500 eV": 349.0, "Li_AE_GW and Sc_sv_GW at 900 eV": 323.5}, "error_in_%": {"Li and Sc at 400 eV": -83.2, "Li_sv and Sc_sv at 500 eV": 40.1, "Li_AE_GW and Sc_sv_GW at 900 eV": 29.8}}, {"distance_Å": 0.5, "all_electrons_eV": 188.9, "VASP_eV": {"Li and Sc at 400 eV": 33.53, "Li_sv and Sc_sv at 500 eV": 266.9, "Li_AE_GW and Sc_sv_GW at 900 eV": 246.9}, "error_in_%": {"Li and Sc at 400 eV": -82.2, "Li_sv and Sc_sv at 500 eV": 41.3, "Li_AE_GW and Sc_sv_GW at 900 eV": 30.7}}, {"distance_Å": 0.6, "all_electrons_eV": 116.8, "VASP_eV": {"Li and Sc at 400 eV": 22.09, "Li_sv and Sc_sv at 500 eV": 152.0, "Li_AE_GW and Sc_sv_GW at 900 eV": 145.0}, "error_in_%": {"Li and Sc at 400 eV": -81.1, "Li_sv and Sc_sv at 500 eV": 30.1, "Li_AE_GW and Sc_sv_GW at 900 eV": 24.1}}, {"distance_Å": 0.7, "all_electrons_eV": 76.54, "VASP_eV": {"Li and Sc at 400 eV": 14.93, "Li_sv and Sc_sv at 500 eV": 75.55, "Li_AE_GW and Sc_sv_GW at 900 eV": 86.23}, "error_in_%": {"Li and Sc at 400 eV": -80.5, "Li_sv and Sc_sv at 500 eV": -1.3, "Li_AE_GW and Sc_sv_GW at 900 eV": 12.7}}, {"distance_Å": 0.8, "all_electrons_eV": 50.74, "VASP_eV": {"Li and Sc at 400 eV": 10.42, "Li_sv and Sc_sv at 500 eV": 32.52, "Li_AE_GW and Sc_sv_GW at 900 eV": 52.73}, "error_in_%": {"Li and Sc at 400 eV": -79.5, "Li_sv and Sc_sv at 500 eV": -35.9, "Li_AE_GW and Sc_sv_GW at 900 eV": 3.9}}, {"distance_Å": 0.9, "all_electrons_eV": 33.35, "VASP_eV": {"Li and Sc at 400 eV": 7.641, "Li_sv and Sc_sv at 500 eV": 22.44, "Li_AE_GW and Sc_sv_GW at 900 eV": 33.64}, "error_in_%": {"Li and Sc at 400 eV": -77.1, "Li_sv and Sc_sv at 500 eV": -32.7, "Li_AE_GW and Sc_sv_GW at 900 eV": 0.9}}, {"distance_Å": 1.0, "all_electrons_eV": 21.81, "VASP_eV": {"Li and Sc at 400 eV": 5.981, "Li_sv and Sc_sv at 500 eV": 18.93, "Li_AE_GW and Sc_sv_GW at 900 eV": 21.9}, "error_in_%": {"Li and Sc at 400 eV": -72.6, "Li_sv and Sc_sv at 500 eV": -13.2, "Li_AE_GW and Sc_sv_GW at 900 eV": 0.4}}, {"distance_Å": 1.1, "all_electrons_eV": 14.33, "VASP_eV": {"Li and Sc at 400 eV": 4.948, "Li_sv and Sc_sv at 500 eV": 14.44, "Li_AE_GW and Sc_sv_GW at 900 eV": 14.4}, "error_in_%": {"Li and Sc at 400 eV": -65.5, "Li_sv and Sc_sv at 500 eV": 0.7, "Li_AE_GW and Sc_sv_GW at 900 eV": 0.4}}, {"distance_Å": 1.2, "all_electrons_eV": 9.581, "VASP_eV": {"Li and Sc at 400 eV": 4.198, "Li_sv and Sc_sv at 500 eV": 10.34, "Li_AE_GW and Sc_sv_GW at 900 eV": 9.64}, "error_in_%": {"Li and Sc at 400 eV": -56.2, "Li_sv and Sc_sv at 500 eV": 7.9, "Li_AE_GW and Sc_sv_GW at 900 eV": 0.6}}, {"distance_Å": 1.3, "all_electrons_eV": 6.576, "VASP_eV": {"Li and Sc at 400 eV": 3.569, "Li_sv and Sc_sv at 500 eV": 7.174, "Li_AE_GW and Sc_sv_GW at 900 eV": 6.635}, "error_in_%": {"Li and Sc at 400 eV": -45.7, "Li_sv and Sc_sv at 500 eV": 9.1, "Li_AE_GW and Sc_sv_GW at 900 eV": 0.9}}, {"distance_Å": 1.4, "all_electrons_eV": 4.662, "VASP_eV": {"Li and Sc at 400 eV": 3.011, "Li_sv and Sc_sv at 500 eV": 4.951, "Li_AE_GW and Sc_sv_GW at 900 eV": 4.713}, "error_in_%": {"Li and Sc at 400 eV": -35.4, "Li_sv and Sc_sv at 500 eV": 6.2, "Li_AE_GW and Sc_sv_GW at 900 eV": 1.1}}, {"distance_Å": 1.5, "all_electrons_eV": 3.408, "VASP_eV": {"Li and Sc at 400 eV": 2.506, "Li_sv and Sc_sv at 500 eV": 3.503, "Li_AE_GW and Sc_sv_GW at 900 eV": 3.447}, "error_in_%": {"Li and Sc at 400 eV": -26.5, "Li_sv and Sc_sv at 500 eV": 2.8, "Li_AE_GW and Sc_sv_GW at 900 eV": 1.1}}, {"distance_Å": 1.6, "all_electrons_eV": 2.542, "VASP_eV": {"Li and Sc at 400 eV": 2.043, "Li_sv and Sc_sv at 500 eV": 2.573, "Li_AE_GW and Sc_sv_GW at 900 eV": 2.571}}]}, "run_times": ["a free atom's levels in PySCF, in r²SCAN and then Hartree–Fock, to choose its frozen core, 2 runs (1 atoms): 3 to 15 s each on 16 vCPUs (AMD EPYC).", "all-electron runs of a free atom in PySCF: a search of its configurations in r²SCAN, and then LDA, PBE0, ωB97M-V, Hartree–Fock, MP2 and CCSD(T), 2 runs (1 atoms): 7 to 141 s each on 16 vCPUs (AMD EPYC).", "all-electron runs of the pair at each distance in PySCF: a search of its configurations in r²SCAN, and then LDA, PBE0, ωB97M-V, Hartree–Fock, MP2 and CCSD(T) (2 atoms): 2,407 s on 16 vCPUs (AMD EPYC).", "a search of the pair's configurations, in all-electron Hartree–Fock in PySCF (2 atoms): 258 s on 16 vCPUs (Intel Xeon).", "all-electron runs of a free atom in PySCF, from each high-spin filling of its s and d orbitals: r²SCAN, LDA, PBE0, ωB97M-V, Hartree–Fock, MP2 and CCSD(T) (1 atoms): 102 s on 16 vCPUs (AMD EPYC).", "all-electron r²SCAN single points without spin in PySCF, of the pair and its atoms (2 atoms): 58 s on 16 vCPUs (Intel Xeon)."]}